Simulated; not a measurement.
{"formula": "IrBiP", "space_group": "P2_1/c", "property": "relaxed structure and formation energy", "method": {"name": "r²SCAN", "program": "dft", "known_error": "On compounds other than oxides and halides in our tests, it missed measured formation enthalpies by 0.06 eV per atom and volumes by 1.6% on average. Its competing phases and elements may have used any of our builds. Put on one zero, their energies agreed within 0.13 meV per atom in nine of ten, but about one magnetic run in fifty ended in another state."}, "notes": ["A learned potential took the relaxation's first steps, and DFT finished it. No distortion of lower symmetry was looked for, except any that an order of spins or orbitals brings, so the crystal may be unstable against one.", "The values with spin–orbit coupling rest on a further run, with no atom moved. All the others leave it out. In our tests on four compounds of Pb, formation energies lay 0.12 eV per atom below measured enthalpies on average without the coupling, and 0.03 below with it.", "The hull is built from a list of measured and predicted phases of these elements, in the same method. Most of those were relaxed by a learned potential and then loosely by DFT, which in a few left the potential's cell as it was.", "In our tests the cohesive energies of 22 transition metals missed by 0.4 eV per atom on average, and a compound carries its elements' errors in proportion.", "Without spin–orbit coupling, which lowers free atoms of Tl, Pb, Bi and Po, the cohesive energy is too high.", "The formation energy is relative to fcc Ir, rhombohedral Bi and black P (measured enthalpies usually start from red P or else from white P, which lies higher).", "Our list of phases has no other structure of this formula, so none was compared.", "Without spin–orbit coupling, the gap in r²SCAN of a compound of Pb, Bi or Po can be far wider than the real one, as it is in PbTe and Bi₂Te₃."], "caution": "Some of these results are doubtful; see the notes after them.", "structure": {"cell": {"a": 6.415, "b": 6.31, "c": 6.387, "beta": 112.63}, "sites": [["Ir", "4e", 0.1953, 0.0253, 0.2001], ["Bi", "4e", 0.3444, 0.6243, 0.1426], ["P", "4e", 0.1435, 0.14, 0.8321]], "relaxed_in": "r²SCAN", "before_relaxation": {"source": "a calculated one from the Open Quantum Materials Database", "space_group": "P2_1/c", "cell": {"a": 6.463, "b": 6.355, "c": 6.428, "beta": 112.64}, "sites": [["Ir", "4e", 0.1941, 0.0258, 0.1998], ["Bi", "4e", 0.3447, 0.6239, 0.1442], ["P", "4e", 0.1437, 0.1413, 0.833]]}}, "values": {"formation_energy_eV_per_atom": -0.44, "energy_above_hull_meV_per_atom": 9, "cohesive_energy_eV_per_atom": 4.7, "band_gap_eV": 0.22, "gap_is_direct": false, "least_direct_gap_eV": 0.41, "density_g_per_cm3": 12.03, "volume_Å3_per_atom": 19.89, "magnetic_order": "none", "formation_energy_with_spin_orbit_eV_per_atom": -0.392, "band_gap_with_spin_orbit_eV": 0.24, "least_direct_gap_with_spin_orbit_eV": 0.32, "dimensions_of_bonding": 3, "is_polar": false, "nearest_neighbours_Å": {"Ir–P": 2.34, "Bi–P": 2.67}, "neighbours": {"Ir": "3 P (1 at 2.34, 1 at 2.35 and 1 at 2.36 Å), 3 Bi (2 at 2.78 and 1 at 2.80 Å) and 1 Ir at 2.83 Å", "Bi": "2 P at 2.67 and 3.42 Å and 3 Ir (2 at 2.78 and 1 at 2.80 Å) [3 more P at 3.53 to 3.60 Å]", "P": "3 Ir (1 at 2.34, 1 at 2.35 and 1 at 2.36 Å) and 2 Bi at 2.67 and 3.42 Å"}, "shortest_distances_of_other_pairs_Å": {"Bi–Bi": 3.54}, "lowest_mixture_of_other_formulas": [{"formula": "IrBi3", "space_group": "Im-3", "share_of_atoms": 0.444, "formation_energy_eV_per_atom": -0.063, "structure_is_by_analogy": true}, {"formula": "IrP2", "space_group": "P2_1/c", "share_of_atoms": 0.444, "formation_energy_eV_per_atom": -0.829, "structure_is_from": "the Materials Project"}, {"formula": "Ir2P", "space_group": "Fm-3m", "share_of_atoms": 0.111, "formation_energy_eV_per_atom": -0.475, "structure_is_from": "the Materials Project"}], "energy_above_that_mixture_meV_per_atom": 9}, "notes_on_the_results": {"notes": ["With a gap as narrow as this crystal's, r²SCAN can put the wrong valley lowest, as it does in Ge.", "Through its 3 P, Ir shares an edge with 1 Ir, and corners with 4 Ir (Ir–P–Ir 129 to 131°). That count leaves out Bi.", "No moments survive from a start with parallel spins.", "The band gap is indirect, from a point near k = (0.39, 0, −0.38) to a point near k = (0.57, 0.45, −0.4). The least direct gap lies at a point near k = (0.57, 0.45, −0.4). Here k is in the reciprocal axes of the conventional cell.", "Spin–orbit coupling changes the gap by at most a third, and on average narrows the direct gaps by under a third of the least one, so the bands are taken not to be inverted by it."]}, "run_times": {"relaxation_and_ground_state": ["The learned potential PET-MAD, first guess at the structure, which DFT may not use (12 atoms): 8 s on 4 vCPUs (AMD EPYC).", "r²SCAN single point, 4 runs (12 atoms): from 11 s (48 k-points) to 23 s (180 k-points) on 4 vCPUs (AMD EPYC), summing to 73 s.", "r²SCAN relaxation (12 atoms, 72 k-points, 7 steps): 9 s on 16 vCPUs (AMD EPYC).", "r²SCAN single point with band energies, 3 runs (12 atoms, 96 k-points): from 8 s (bands at 57 k-points) to 16 s (bands at 182 k-points) on 16 vCPUs (AMD EPYC), summing to 35 s.", "r²SCAN single point with band energies (12 atoms, 96 k-points, bands at 34 k-points): 19 s on 4 vCPUs (AMD EPYC).", "r²SCAN+SOC single point with band energies, 2 runs (12 atoms, 48 k-points): 14 s (bands at 15 k-points) and 14 s (with a search for the band edges over many further k-points) on 16 vCPUs (AMD EPYC).", "Together these used 26 vCPU-minutes."]}}